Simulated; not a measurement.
{"material": "amorphous Ge₅Te₈₉Se₆", "nominal_atomic_percent": {"Ge": 5.0, "Se": 6.0, "Te": 89.0}, "how_its_cells_were_made": "A learned potential (a NEP) cooled 6 melts of about 100 atoms (starting temperature 1200 K) at 0.7 K/ps, under 0.3 GPa, and another, PET-MAD, annealed them. VASP, in r²SCAN+rVV10 without spin, then relaxed each glass's atoms and volume at 0 K. The melts were cooled under a load, which was chosen to bring six trial glasses near their measured densities. So fast a quench leaves more disorder than a real glass has, and the composition may really crystallise or unmix.", "cell": "Number 3 of 6. One cell's values scatter about the glass's.", "atoms_in_the_cell": {"Ge": 5, "Se": 6, "Te": 89}, "structure": {"method": "A learned potential's quench, last relaxed in r²SCAN+rVV10 by our DFT code.", "cubic_cell_side_angstrom": 15.405, "positions_angstrom": {"Ge": [[6.94, 2.18, 1.07], [9.4, 3.7, 10.99], [10.26, 1.65, 1.96], [3.85, 2.35, 6.56], [13.29, 0.46, 0.57]], "Se": [[5.99, 15.21, 8.67], [10.2, 2.11, 14.99], [10.06, 5.05, 12.81], [10.98, 1.92, 10.43], [11.81, 15.27, 2.36], [8.18, 0.77, 2.63]], "Te": [[1.45, 6.08, 1.73], [11.09, 3.73, 3.37], [3.4, 8.12, 7.24], [14.89, 8.33, 13.85], [12.11, 15.24, 13.77], [11.58, 12.45, 14.55], [6.73, 8.13, 9.19], [3.08, 11.4, 13.55], [8.45, 4.05, 14.81], [12.39, 14.72, 6.4], [9.35, 2.42, 7.14], [6.18, 5.17, 6.66], [8.18, 8.04, 15.35], [10.81, 9.44, 14.35], [13.73, 11.5, 9.42], [2.17, 2.11, 15.1], [14.85, 2.58, 7.47], [13.18, 6.63, 6.7], [5.49, 10.21, 12.58], [13.38, 5.15, 10.57], [1.97, 2.51, 10.52], [10.1, 13.23, 8.41], [8.1, 0.21, 10.05], [14.91, 10.79, 1.82], [1.82, 15.34, 4.65], [2.4, 0.31, 7.34], [1.7, 11.13, 7.46], [13.61, 3.07, 0.84], [14.03, 1.24, 5.21], [0.12, 14.57, 0.9], [9.53, 6.14, 1.5], [7.37, 12.83, 5.18], [2.06, 4.91, 11.97], [9.12, 5.12, 8.84], [8.4, 7.74, 5.56], [0.58, 2.88, 2.25], [0.15, 4.1, 13.87], [4.28, 9.41, 9.68], [8.79, 3.95, 4.89], [9.74, 10.53, 2.4], [13.38, 10.38, 5.52], [6.2, 8.82, 4.1], [5.58, 6.95, 0.83], [10.6, 8.84, 8.1], [5.53, 13.49, 0.42], [5.25, 12.71, 9.1], [4.08, 10.12, 2.03], [4.53, 3.95, 8.53], [1.92, 14.12, 10.63], [13.51, 12.4, 3.59], [14.97, 14.71, 12.15], [14.61, 6.86, 3.23], [3.6, 14.39, 12.75], [4.8, 2.71, 2.54], [12.08, 13.44, 10.38], [4.01, 4.2, 0.23], [13.3, 8.54, 1.47], [12.54, 4.15, 7.86], [5.84, 10.75, 6.12], [9.52, 13.2, 0.81], [1.15, 8.13, 11.61], [2.33, 3.92, 5.09], [13.07, 2.62, 11.76], [10.44, 7.99, 3.71], [7.66, 7.66, 11.75], [13.33, 6.06, 13.47], [4.13, 7.37, 13.86], [7.23, 2.38, 11.64], [1.29, 10.94, 11.47], [4.31, 14.46, 3.72], [9.8, 10.27, 11.8], [7.5, 11.86, 14.74], [5.7, 5.71, 12.21], [2.68, 12.07, 3.43], [5.88, 1.51, 5.2], [0.52, 9.49, 5.45], [3.77, 1.86, 12.54], [1.67, 6.32, 8.34], [15.31, 13.17, 7.69], [15.26, 12.82, 14.16], [2.0, 8.68, 0.66], [9.96, 0.2, 5.44], [4.29, 5.84, 4.64], [14.69, 7.76, 8.78], [6.78, 12.5, 11.55], [11.9, 8.83, 10.62], [8.75, 10.77, 8.85], [6.32, 0.44, 14.52], [9.97, 11.94, 4.74]]}}, "density": {"method": "The volume that VASP's r²SCAN+rVV10 gave after the learned potential's quench.", "known_error": "It was about 4% under the measured density in 32 chalcogenide glasses and films.", "g_per_cm3": 5.54}, "thermal_conductivity": {"method": "Calculated by the harmonic theory of Allen and Feldman, in r²SCAN+rVV10 without spin, by our plane-wave PAW DFT code. That relaxed the cell's atoms again at its volume, to 0.003 eV/Å, and found its force constants by perturbation theory, at 300 eV and Γ. They were interpolated to 4×4×4 wavevectors. The long-ranged forces of the Born charges are left out in this cell, where the filled and empty levels at that k-point, which may be a defect's, lie within 0.5 eV, and the levels there are smeared by 0.05 eV. A mode's diffusivity sums its couplings to the others by the heat flux, and we gave that sum's delta function a Gaussian's standard deviation of 0.25 meV, which is four spacings of the lower half of the modes. The modes have Bose–Einstein statistics, and the structure is frozen at every temperature. Anharmonicity, the long free paths of sound waves, any electrons' heat and a film's interfaces are left out.", "known_error": "It usually reads low, and it failed its check on changes. For about 35 chalcogenide glasses and films at room temperature, it gave a median of about 0.75 of the measured value, and 0.6 to 1.15 for eight in ten. Most bulk selenides read about 0.7, as did Ge₂Sb₂Te₅, the best-measured film, while one laboratory's films and two Te-rich glasses mostly read high. It followed the changes among bulk Ge–Ga–Se glasses, but among like tellurides it did worse than assuming none. Other temperatures are unchecked, and many such glasses soften or crystallise below 600 K.", "cautions": ["Some of these results are doubtful; see the notes after them."], "at_300_k_w_per_m_k": 0.13, "along_x_y_and_z_at_300_k_w_per_m_k": [0.122, 0.152, 0.117], "by_temperature_w_per_m_k": {"100 K": 0.124, "150 K": 0.128, "200 K": 0.129, "250 K": 0.13, "300 K": 0.13, "400 K": 0.131, "500 K": 0.131, "600 K": 0.131}, "notes_on_the_results": {"cautions": ["In this cell, some interpolated modes away from Γ are imaginary, and are left out."]}}, "run_times": ["r²SCAN+rVV10 relaxation, perturbation theory and Allen–Feldman sums in our DFT code (100 atoms): 3,423 s on 16 vCPUs (AMD EPYC)."]}